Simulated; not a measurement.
{"defect": "a regular Si atom, as a place where a carrier may trap itself", "place": "0.6 Å into the amorphous HfO₂ from interface 2, the first interface of SiO₂ with HfO₂", "stack": "La-doped HfO₂/SiO₂ on Si(001)", "series": ["regular sites of one stack as traps, in a stack of La-doped HfO₂/SiO₂ on Si(001)"], "model": "The clean cell has 287 atoms and is 10.9 × 10.9 Å in the plane. It repeats 16 Å of Si, 6 Å of amorphous SiO₂, 11 Å of amorphous HfO₂ and 6 Å of amorphous SiO₂, with no vacuum. The cell is a periodic stack of 16 Å of Si(001), at its own r²SCAN lattice in the plane, and 11 Å of amorphous HfO₂, of about 9.0 g/cm³, with 6 Å of amorphous SiO₂ between them on each side. Two La atoms (1.7×10¹⁴ cm⁻²) lie at each interface of the SiO₂ with the HfO₂, as a dipole layer. The channel's two faces have 24 Si–O and 4 Si–H bonds, and 2 Si–Si between their own atoms. The film has just enough oxygen to close every shell. The learned potentials NEP89 and PET-MAD melted the film and cooled it over about 160 ps, with restraints that kept the faces' chosen bonds, the layers and a small dipole, and kept it from crystallising. It was chosen from several such quenches for a clean gap and a weak field in the channel, in r²SCAN. r²SCAN made and undid 24 defects in it, to let it settle, and relaxed its atoms and its period. A real interface has many local structures, and this is only one model.", "method": "Plane-wave PAW DFT in our DFT code, with waves that fade out about a cutoff of 510 eV and end at 561, the one k-point (¼, ¼, ¼) and 0.01 eV of Gaussian smearing. The meta-GGA r²SCAN and the screened hybrid HSE06 each relaxed all the atoms, at a fixed lattice. The learned potential PET-MAD, which knows no charge, relaxed 40 starts near this site and proposed 8 forms. Rough neutral single points, and then the relaxed states' orbitals, suggested which charges could be stable with the Fermi level between about -1.6 and 2.7 eV on HSE06's scale below. No charge past ±4 was tried, nor past ±2 in a cell that differs from the clean one only by an O atom or an added H. r²SCAN relaxed the likeliest forms, and some that were built by rule, with the charge 0 or −1. In each charge that it held, it also relaxed any new form among the lowest two that another learned potential found from those forms and 32 or more distortions. That search had two rounds, whose starts and forms are counted together, repeats included. The second had more and other distortions, and handed up to twice as many forms to r²SCAN. HSE06 relaxed the lowest of them and further starts, with the charge 0 or −1. Each charge's lowest state was then solved again, in every functional, with a free spin and a search for lower electronic states. A charge counts only if it stays at the defect. Its periodic images are removed by this study's own solution of Komsa and Pasquarello's model, with a Gaussian charge and a fitted dipole between layers of calculated permittivity, lined up at the far atoms. As a check, HSE06 relaxed each state again in a cell of twice the area, without that search. A layer's band edges are calculated apart, in the same functional on a k-mesh, and lined up by the potential at its inner atoms. They are the bulk material's, and lack a thin layer's confinement, though a monolayer's are those of the lone sheet. A crystal's have r²SCAN's shift from spin–orbit coupling, which nothing else has, and a glass's lie in the tails of its bands. No energy has vibrations or temperature.", "known_errors": "Against 10 measured levels of dangling bonds at Si and SiC under SiO₂, HSE06 was 0.58 eV off on average (28% of the gap). That failed our check, as it did no better between like cases than predicting no change. On Si its +1/0 levels were on average 0.31 eV too low (28%), and its 0/−1 levels 0.13 eV too high (12%). On SiC those of a C adatom over a second-layer C, which may not be the measured centre, were 2.01 eV too high (62%). Against 46 measured levels of main-group defects in bulk crystals, placed in the middle of such stacks' channels, HSE06 gave a value for 43, and was 0.13 eV off on average (7% of the gap). That missed our marks, but beat predicting no change between like cases. Against 24 measured levels of transition metals placed likewise, HSE06 was 0.18 eV off on average (13% of the gap). That passed our check. Against 9 measured levels in insulators, which are less surely assigned, HSE06 gave a value for 7, and was 0.54 eV off on average (8% of the insulator's calculated gap), mostly too low. That missed our marks, but beat predicting no change between like cases. Against 36 measured valence offsets at insulators, HSE06 was 0.73 eV off on average (36% of their size), mostly too low. That missed our marks, but beat predicting no change between like cases. HSE06's isotropic hyperfine couplings were a median of 22% from 9 measured ones. That missed our marks, but beat predicting no change between like cases. A 4×4 k-mesh moved r²SCAN's formation energies of seven defects by up to 0.03 eV (about 1%) in a stack on Si that is 12 Å wide, and a Si vacancy's by 0.18 eV (about 5%) in one of 11 Å. The search for forms had one round unless the method says two, and it can miss a lower one, above all in a glass. After one round, a harder search put some charge over 0.1 eV lower in r²SCAN in 18 of 70 random defects, by 0.55 eV on average (19% of those formation energies) and up to 1.3. After two, a third round did so in 8 of 50 others, by 0.47 eV on average (23% of those formation energies) and up to 1.0. A state with fewer than two unpaired electrons had our DFT code's light search for lower electronic states, and its standard one lowered none of 180 such states. In 139 defects, VASP's r²SCAN levels on the same structures differed by 0.02 eV on average (0.8% of the first layer's HSE06 gap).", "notes": ["The clean stack has this site as it stands, so the formation energies are only those of charging or reshaping it.", "None of the other charges that were tried gave HSE06 a deep level in that range. This cell can't show a shallow level.", "The defect may have further levels in its own layer's wider gap, since a charge whose orbital lies in the bands of Si can't be kept on it here."], "conventions": "Edges, levels and orbitals count from each functional's own valence edge of Si, where that layer comes nearest to the defect. A formation energy has the Fermi level there. Atoms keep their numbers in the clean stack. The near atoms' places count from the defect's centre, with z across the layers. Each is at its periodic image nearest that, so a bond may cross the cell's edge. An IAO charge is an atom's charge in our DFT code's intrinsic atomic orbitals.", "the_site_in_the_clean_stack_in_HSE06": {"atoms": [{"atom": "Si206", "bonds_angstrom": ["O 1.591", "O 1.604", "O 1.607", "O 1.707"], "bond_angles_degrees": [100.2, 104.7, 106.5, 108.5, 117.6, 119.9], "iao_charge": 1.73}]}, "band_edges_eV": {"HSE06": {"Si": {"valence": 0.0, "conduction": 1.13}, "amorphous SiO₂": {"valence": -3.7, "conduction": 3.77}, "amorphous HfO₂": {"valence": -2.36, "conduction": 3.19}}, "HISS": {"Si": {"valence": 0.0, "conduction": 1.41}, "amorphous SiO₂": {"valence": -4.21, "conduction": 4.33}, "amorphous HfO₂": {"valence": -2.73, "conduction": 3.63}}, "TASK": {"Si": {"valence": 0.0, "conduction": 1.0}, "amorphous SiO₂": {"valence": -3.45, "conduction": 5.04}, "amorphous HfO₂": {"valence": -2.1, "conduction": 3.22}}, "r²SCAN": {"Si": {"valence": 0.0, "conduction": 0.76}, "amorphous SiO₂": {"valence": -3.1, "conduction": 3.26}, "amorphous HfO₂": {"valence": -1.86, "conduction": 2.58}}, "G₀W₀ from HSE06, in the bulk crystal, on HSE06's scale, with no like correction to the defect's levels": {"known_error": "G₀W₀'s edges aren't shown to be better than the hybrids'. It has no vertex terms or vibrations, its gap of Si is 1.41 eV, or 26% over the 1.12 measured at room temperature, and a start from r²SCAN made seven crystals' gaps 6 to 15% narrower.", "Si": {"valence": -0.55, "conduction": 0.86}}}, "lowest held charges as the Fermi level rises through the gap of Si": {"HSE06": ["0"], "HISS": ["0"], "TASK": ["0"], "r²SCAN": ["0"]}, "charge_states": [{"charge": "0", "formation_energy_eV": {"HSE06": 0.0, "HISS": 0.0, "r²SCAN": 0.0}, "in_HSE06": {"net_spin_moment_mu_B": 0, "atoms": [{"atom": "Si206", "bonds_angstrom": {"O232": 1.591, "O147": 1.604, "O176": 1.607, "O190": 1.707}, "bond_angles_degrees": [100.2, 104.7, 106.5, 108.5, 117.7, 119.8], "iao_charge": 1.73, "iao_charge_in_the_clean_stack": 1.73}], "largest_move_of_a_host_atom_angstrom": {"within 5 Å": 0.0, "beyond": 0.0}, "included_correction_for_periodic_images_eV": 0.0, "near_atoms_angstrom": {"Si206": [0.0, 0.0, 0.0], "O232": [0.53, -1.32, -0.71], "O147": [-0.02, -0.25, 1.58], "O176": [-1.44, 0.59, -0.39], "O190": [1.01, 1.25, -0.59], "Si163": [2.0, 1.35, -1.89], "La216": [-1.0, 2.99, -0.48], "Hf189": [2.07, -2.47, -0.32], "O194": [-1.33, -0.02, -3.29], "Hf152": [-0.22, -0.12, 3.55], "O234": [1.05, 1.17, -3.2], "O231": [3.41, -1.02, 0.39], "O284": [-0.73, 3.03, 1.79], "La245": [-3.62, 0.21, 0.46], "O154": [1.9, -2.45, 1.94], "O263": [3.15, 0.23, -1.85], "O219": [0.73, 1.63, 3.47]}}, "change of HSE06's formation energy in a cell of twice the area, eV": 0.0}], "charges_tried_and_not_held": {"HSE06": {"−1": "an electron lay in the stack's own empty states, wholly or in part"}, "r²SCAN": {"−1": "an electron lay in the stack's own empty states, wholly or in part"}}, "run_times": ["r²SCAN relaxation in our DFT code (287 atoms): 182 s on 16 vCPUs (AMD EPYC).", "search of the defect's forms with the learned potential PET-MAD, 2 runs (287 atoms): 204 to 215 s each on 16 vCPUs (Intel Xeon).", "r²SCAN single point with a search for lower states in our DFT code (287 atoms): 214 s on 32 vCPUs (AMD EPYC).", "r²SCAN rough single points on the proposed forms in our DFT code (287 atoms): 200 s on 16 vCPUs (Intel Xeon).", "r²SCAN relaxation in our DFT code, 4 runs (287 atoms): 13 to 34 s each on one H100.", "relaxations with a learned potential, and not DFT, 2 runs (287 atoms): 8 to 15 s each on one shared H100.", "r²SCAN single point with a search for lower states in our DFT code (287 atoms): 20 s on one H100.", "HSE06 relaxation in our DFT code (287 atoms): 473 s on 32 vCPUs (AMD EPYC).", "HSE06 single point with a search for lower states in our DFT code (287 atoms): 79 s on one H200.", "HSE06 relaxation in our DFT code, 3 runs (287 to 574 atoms): 25 to 134 s each on one H100.", "HSE06 single point with a search for lower states in our DFT code (287 atoms): 73 s on one H100.", "HISS single point with a search for lower states in our DFT code (287 atoms): 116 s on one H100.", "HISS single point with a search for lower states in our DFT code (287 atoms): 97 s on one H200.", "TASK single point with a search for lower states in our DFT code (287 atoms): 24 s on one H100.", "TASK single point with a search for lower states in our DFT code (287 atoms): 197 s on 32 vCPUs (AMD EPYC).", "HSE06 relaxation in our DFT code (574 atoms): 92 s on one H200."]}